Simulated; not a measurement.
{"formula": "YNi2Sn2", "space_group": "C2/m", "property": "Bader charges", "method": {"name": "r²SCAN, with Bader's analysis of the density", "program": "our DFT code", "known_error": "In our tests on over 100 crystals, our DFT code's and VASP's mean charges of an element differed by 0.01 e in the median, and by about 0.3 e at most, in perchlorates, where our DFT code's match a calculation with all the electrons."}, "notes": ["A Bader charge is not an oxidation state: in a salt it's usually smaller, and in an alloy it also counts how the atoms share the space.", "Our own script averages the atoms' charges, and gives any maximum of the density on a bond between two like atoms of a non-metal or metalloid to those atoms.", "Electrons between the atoms, as in an electride, count as an atom's unless the density has a maximum there.", "The values leave out spin–orbit coupling."], "structure": {"cell": {"a": 10.352, "b": 4.139, "c": 4.76, "beta": 107.93}, "sites": [["Y", "2a", 0, 0, 0], ["Ni", "4i", 0.2635, 0, 0.8599], ["Sn", "4i", 0.352, 0, 0.4172]], "relaxed_in": "r²SCAN", "starting_structure": "a calculated one from the Alexandria database"}, "values": {"mean_charges_e": {"Y": 1.73, "Ni": -0.69, "Sn": -0.18}, "mean_basin_volumes_Å3": {"Y": 16.8, "Ni": 16.0, "Sn": 24.1}}, "ground_state": {"method": "r²SCAN", "program": "our DFT code", "energy_above_hull_meV_per_atom": 43, "magnetic_order": "none"}, "notes_on_the_results": {"notes": ["The remaining notes are on the crystal's structure and ground state.", "Another structure of this formula, one built by analogy in space group P4/nmm, lies 29 meV per atom below the crystal."]}, "run_times": {"this_property": ["Our DFT code, r²SCAN single point with Bader charges (5 atoms, 864 k-points): 35 s on 4 vCPUs (Intel Xeon)."]}}